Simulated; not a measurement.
{"formula": "BaNiCuGa", "space_group": "R3m", "property": "orbital make-up of the electronic states", "method": {"name": "r²SCAN, with Löwdin's projections of the states", "program": "our DFT code", "known_error": "In our tests on 61 crystals, our DFT code and VASP agreed within 0.05 eV on a centre and 1 point on a share nine times in ten, but another choice of orbitals often changes a share by 10 to 60% of itself, and typically moves a centre by 0.1 eV, or by 0.3 for an early metal's d and 0.7 for a metal's p."}, "notes": ["Our DFT code projects the states on free atoms' orbitals, made orthogonal by Löwdin's method, and our own script averages over energy, so counts and shares are approximate.", "A shell's centre is the mean energy of the middle 80% of its filled states, over all its element's atoms, and its marks are the means around their 10% and 90% points. Its count includes its share of the bonds, so a formally empty shell has one too.", "Energies are from the Fermi level, and states are counted down to −12 eV, or −17 for Ba 5p, Ga 4s and Ga 4p. A shell may have gaps between its marks, so its centre is a mean and needn't be a level. Weight in a distant band can pull a mark far out, and the centre too.", "Densities of states are of both spins, and are converged to about 5%, except beside narrow peaks and in dips. Those at the Fermi level are averaged over about 0.1 eV, so beside a steep edge they take in its tail.", "The rest of the states lies in shells that aren't named, such as most elements' outer s, or in no orbital, as between the atoms. Most metals' empty p shells aren't projected on, so their neighbours' counts and shares take in part of that weight.", "The empty d shell of Ba is projected on for the shares, and not for the counts.", "The d shell of Ba is wide enough to take in part of the neighbours' states, so its weight at the Fermi level can be too high.", "These states are calculated without spin–orbit coupling, which would split Ba 5p."], "structure": {"cell": {"a": 4.233, "c": 16.716}, "sites": [["Ba", "3a", 0, 0, 0], ["Ni", "3a", 0, 0, 0.1837], ["Cu", "3a", 0, 0, 0.8155], ["Ga", "3a", 0, 0, 0.5066]], "relaxed_in": "r²SCAN", "starting_structure": "a calculated one from the Alexandria database"}, "values": {"filled_shells": {"Ba 5p": {"electrons_per_atom": 6.0, "centre_eV": -14.07, "lower_mark_eV": -14.4, "upper_mark_eV": -13.7}, "Ni 3d": {"electrons_per_atom": 9.0, "centre_eV": -1.62, "lower_mark_eV": -2.9, "upper_mark_eV": -0.9}, "Cu 3d": {"electrons_per_atom": 9.7, "centre_eV": -3.29, "lower_mark_eV": -3.9, "upper_mark_eV": -2.2}, "Ga 4s": {"electrons_per_atom": 1.4, "centre_eV": -6.81, "lower_mark_eV": -8.2, "upper_mark_eV": -2.6}, "Ga 4p": {"electrons_per_atom": 3.0, "centre_eV": -2.65, "lower_mark_eV": -5.5, "upper_mark_eV": -0.4}}, "states_at_the_fermi_level_per_eV_per_atom": 0.71, "mean_states_per_eV_per_atom_in_ranges_from_the_fermi_level": {"−1.5 to 0 eV": 1.0, "−0.3 to 0 eV": 0.56, "0 to 0.3 eV": 0.71, "0 to 1.5 eV": 0.6}, "shares_at_the_fermi_level_percent": {"Ga 4p": 28, "Ba 5d": 26, "Ni 3d": 26, "Cu 3d": 5, "Ga 4s": 1, "the rest": 13}, "states_at_the_fermi_level_per_eV_per_atom_of_its_element": {"Ba 5d": 0.75, "Ni 3d": 0.73, "Cu 3d": 0.14, "Ga 4s": 0.038, "Ga 4p": 0.79}}, "ground_state": {"method": "r²SCAN", "program": "our DFT code", "energy_above_hull_meV_per_atom": 11, "magnetic_order": "none"}, "notes_on_the_results": {"notes": ["Within 1.5 eV of the Fermi level the density of states, per eV and atom and averaged over about 0.1 eV, is highest (3.14) at −1.35 eV. It stays above half of that from −1.68 to −1.23 eV, which reaches beyond those 1.5 eV. Within 1.5 eV of the Fermi level it is lowest (0.39) at +1.35 eV."]}, "run_times": {"this_property": ["Our DFT code, r²SCAN single point with density of states, 2 runs (4 atoms, 10×10×10 k-mesh, 18×18×18 k-mesh for the density of states): 19 to 22 s each on 16 vCPUs (AMD EPYC).", "Of these, the runs added for the analysis of the shells (methods run: r²SCAN) used 5.9 vCPU-minutes.", "Of these, the runs added for the analysis of the Fermi level (methods run: r²SCAN) used 5.1 vCPU-minutes.", "A calculation may also rest on runs that weren't added for it."]}}